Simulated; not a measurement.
{"formula": "Ba2CaTeO6", "space_group": "Fm-3m", "property": "point defect", "of": {"defect": "F on O's site"}, "method": {"name": "HSE06 supercell at one k-point, with the atoms held where r²SCAN left them after a search in PBEsol, and corrected for its size", "program": "VASP 6.6.1, with our DFT code for the band gap and the permittivities, and pydefect 0.10.1 for the correction", "known_error": "Twenty donors' levels were 0.13 eV from measured ones on average, but the eight deeper than 0.1 eV were 0.3 off and the worst 1.2."}, "notes": ["Charges from +1 to −1 were calculated, in a supercell of 60 atoms whose images lie 10.3 Å apart. There, at one mean-value k-point, away from Γ, VASP relaxed nine defect structures with PBEsol, and then, with r²SCAN, the best at each charge that the defect held. A relaxation stops, often at its first step in the second functional, once it is predicted to gain under 4 meV more in the first or 8 meV in the second, and that gain is counted. One that runs out of steps may have up to 50 meV left. The size correction (after Kumagai and Oba) uses a static permittivity of 17.1.", "VASP then ran HSE06 on three of the defect's structures and on the perfect cell, with the atoms held. Those are the states that were stable in r²SCAN or might become so, and the hybrid hasn't tested any other charge. The valence-band top is the perfect cell's highest level, moved by r²SCAN's step from its k-point to the true top, and the gap of 5.2 eV is HSE06's by our DFT code. These values leave out spin–orbit coupling, which hardly changes the ground state's gap.", "Only the nearest neighbours are listed, so longer bonds may be left out.", "The remaining notes are on the crystal's structure and ground state.", "The gap in r²SCAN is typically 20 to 30% too narrow, by our tests."], "caution": "Some of these results are doubtful; see the notes after them.", "structure": {"cell": {"a": 8.409}, "sites": [["Ba", "8c", 0.25, 0.25, 0.25], ["Ca", "4a", 0, 0, 0], ["Te", "4b", 0.5, 0.5, 0.5], ["O", "24e", 0.2705, 0, 0]], "relaxed_in": "r²SCAN", "starting_structure": "a calculated one from the Materials Project"}, "values": {"host_band_gap_eV": 5.22, "stable_charges": [1, -1], "transition_levels": [{"charges": "+1/-1", "above_valence_band_eV": 3.63, "below_conduction_band_eV": 1.59}]}, "ground_state": {"method": "r²SCAN", "program": "our DFT code", "energy_above_hull_meV_per_atom": 0, "magnetic_order": "none"}, "notes_on_the_results": {"notes": ["As the Fermi level rises through the gap, the defect's charge goes from +1 to −1. (+1/−1) lies 3.63 eV above the valence-band top and 1.59 eV below the conduction-band bottom. It takes more than one electron at once (negative U), and there the charge 0 lies 0.15 eV higher.", "Counting from the valence-band top, the study from r²SCAN's energies, in the same gap, has (+1/−1) at 3.72 eV.", "At a charge of +1, it has 1 Te at 2.11 Å, 1 Ca at 2.28 Å and 4 Ba at 3.05 Å, where O had 1 Te at 1.93 Å, 1 Ca at 2.27 Å and 4 Ba at 2.98 Å. At a charge of −1, it has 1 Ca at 2.11 Å and 2 Ba at 2.57 Å, where O had 1 Te at 1.93 Å and 1 Ca at 2.27 Å (of which 1 Te is now 2.59 Å away), and lies 0.9 Å off the site.", "At a charge of −1, HSE06 leaves a force of 0.7 eV/Å, net of any in the perfect cell, on an atom, so that state might gain up to some tenths of an eV by relaxing.", "HSE06 often makes so wide a gap too narrow, by a few tenths of an eV or, in the widest, by over 2 eV, so levels may lie further from one edge or both than is given, and one just inside the true gap may be missed."]}, "run_times": {"this_property": ["Our DFT code, HSE06 single point with band energies (10 atoms, 4×4×4 k-mesh, bands at 1 k-point): 30 s on 16 vCPUs (AMD EPYC).", "Our DFT code, r²SCAN single point with band energies (10 atoms, 5×5×5 k-mesh, bands at 4 k-points): 4 s on 4 vCPUs (AMD EPYC).", "Our DFT code, r²SCAN DFPT Γ-point phonons, permittivity and Born charges with their ground state (10 atoms, 4×4×4 k-mesh, further k-points of its own for the field's response): 63 s on 4 vCPUs (Intel Xeon Platinum 8488C).", "pydefect, finite-size charge corrections, 10 runs: 2 to 3 s each on 4 vCPUs, summing to 21 s.", "Its runs, timed or not, include those on the perfect crystal, and the semilocal search for the defect's structures."]}}